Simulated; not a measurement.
{"material": "amorphous C₆₀B₃₀H₁₀ at 1.807 g/cm³", "nominal_atomic_percent": {"B": 30.0, "C": 60.0, "H": 10.0}, "how_its_cells_were_made": "Learned potentials (NEPs) cooled 6 melts of about 110 atoms (starting temperature 3700 to 4000 K) at 8 to 35 K/ps, at the stated density. Of several coolings of each, the amorphous one of lowest energy was annealed by the learned potential PET-MAD. The amorphous ones were 6 from NEP89. VASP, in r²SCAN+rVV10 without spin, then relaxed each glass's atoms at 0 K. Springs hindered gas molecules from forming while it was hot. The density is an input. So fast a quench leaves far more dangling bonds than a real film has, and the composition may really crystallise or unmix.", "cell": "Number 5 of 6. One cell's values scatter about the glass's.", "atoms_in_the_cell": {"B": 33, "C": 66, "H": 11}, "structure": {"method": "A learned potential's quench, last relaxed in r²SCAN+rVV10 by our DFT code.", "cubic_cell_side_angstrom": 10.217, "positions_angstrom": {"B": [[9.46, 5.46, 4.97], [8.23, 6.05, 6.91], [4.22, 6.23, 8.53], [9.24, 3.4, 6.88], [6.14, 9.81, 7.07], [9.15, 6.98, 0.29], [5.18, 5.02, 7.52], [9.64, 7.52, 5.41], [4.11, 6.79, 3.32], [2.04, 2.05, 1.14], [9.33, 0.36, 7.3], [7.01, 7.26, 4.85], [0.09, 6.91, 2.88], [4.19, 6.64, 5.84], [1.5, 7.65, 0.74], [4.1, 9.8, 8.95], [3.39, 2.86, 1.87], [0.16, 5.79, 7.5], [3.59, 4.96, 5.43], [7.43, 8.49, 1.52], [8.15, 8.39, 7.22], [9.46, 1.67, 0.91], [5.35, 3.13, 9.91], [4.01, 0.86, 3.97], [0.3, 9.41, 0.62], [6.29, 7.19, 7.86], [3.72, 1.78, 5.52], [9.34, 4.67, 1.24], [7.06, 0.1, 5.72], [0.69, 3.62, 8.95], [2.09, 6.51, 7.19], [1.8, 6.64, 4.59], [2.81, 3.58, 0.33]], "C": [[8.59, 4.72, 10.11], [0.55, 2.47, 1.24], [2.67, 6.41, 5.82], [3.83, 3.4, 9.34], [1.27, 9.21, 5.89], [9.37, 0.12, 1.1], [4.73, 0.12, 7.57], [6.81, 8.66, 7.93], [0.72, 7.28, 7.48], [7.17, 0.64, 2.01], [1.51, 7.15, 2.23], [8.23, 1.0, 6.32], [3.87, 1.99, 8.89], [4.28, 2.62, 6.6], [4.8, 6.06, 4.53], [6.59, 3.7, 9.24], [2.45, 0.8, 0.36], [5.11, 1.25, 3.1], [9.54, 9.01, 7.56], [4.76, 2.11, 2.01], [9.33, 4.98, 6.53], [6.69, 9.79, 4.23], [2.94, 0.71, 4.88], [5.66, 2.32, 0.98], [0.48, 3.94, 1.45], [8.72, 5.34, 2.45], [2.01, 10.04, 5.38], [10.18, 2.77, 7.92], [8.14, 7.39, 5.97], [6.29, 5.92, 4.49], [7.34, 5.96, 8.37], [3.82, 8.48, 9.72], [4.66, 6.65, 0.93], [0.21, 1.33, 7.89], [0.2, 6.6, 4.43], [3.55, 4.35, 1.64], [3.47, 0.83, 9.6], [5.11, 7.33, 2.2], [8.49, 4.82, 3.84], [4.34, 7.09, 9.84], [8.11, 2.32, 0.47], [6.97, 4.84, 4.06], [2.46, 5.39, 8.21], [6.34, 0.53, 3.12], [4.14, 4.08, 6.74], [0.25, 8.37, 6.43], [8.18, 9.86, 1.64], [8.33, 5.95, 9.53], [5.01, 6.59, 7.22], [8.22, 2.39, 6.21], [4.41, 1.63, 7.61], [9.13, 6.56, 1.91], [6.59, 8.46, 3.9], [2.59, 8.58, 0.15], [7.84, 3.52, 9.93], [0.35, 8.33, 8.6], [1.83, 9.77, 0.46], [4.21, 5.37, 1.28], [1.23, 3.48, 0.2], [6.26, 8.06, 2.47], [3.7, 4.51, 8.26], [1.14, 4.95, 8.39], [6.96, 1.73, 1.08], [2.5, 6.91, 3.2], [0.1, 7.94, 10.11], [6.47, 4.78, 8.37]], "H": [[6.89, 9.02, 8.97], [7.54, 7.95, 0.43], [8.78, 3.76, 3.82], [3.07, 4.3, 4.56], [0.91, 1.09, 7.05], [0.72, 0.94, 8.77], [7.42, 2.83, 5.6], [1.2, 9.01, 8.58], [1.14, 4.33, 2.23], [4.13, 9.82, 6.79], [6.43, 3.95, 3.72]]}}, "density": {"method": "It's an input.", "g_per_cm3": 1.81}, "pressure": {"method": "The static pressure at that density, in r²SCAN+rVV10 by our DFT code.", "known_error": "It was within 1.5 GPa of VASP's in 19 films. It depends on the quench, and isn't a prediction of a deposited film's stress.", "gpa": -3.2}, "thermal_conductivity": {"method": "Calculated by the harmonic theory of Allen and Feldman, in r²SCAN+rVV10 without spin, by our plane-wave PAW DFT code. That relaxed the cell's atoms again at its volume, to 0.003 eV/Å, and found its force constants by perturbation theory, at 500 eV and the k-point (¼, ¼, ¼). They were interpolated to 4×4×4 wavevectors. The long-ranged forces of the Born charges are left out in this cell, where the filled and empty levels at that k-point, which may be a defect's, lie within 0.5 eV, and the levels there are smeared by 0.05 eV. A mode's diffusivity sums its couplings to the others by the heat flux, and we gave that sum's delta function a Gaussian's standard deviation of 2.3 meV, which is four spacings of the lower half of the modes. The modes have Bose–Einstein statistics, and the structure is frozen at every temperature. Anharmonicity, the long free paths of sound waves, any electrons' heat and a film's interfaces are left out.", "known_error": "It failed its check, and can read far too low. For 17 films of silicon nitride, silicon and carbon at room temperature, it gave a median 0.7 of the measured value, and 0.4 to 1.0 for eight in ten. It told them apart no better than one constant does. Hydrogenated silicon came out at a third of the measured value, and a bulk diamond-like carbon at under a tenth. Three carbon films read 0.8 to 1.5 at room temperature, and 0.4 to 0.9 at 100 K.", "cautions": ["Some of these results are doubtful; see the notes after them."], "at_300_k_w_per_m_k": 1.31, "along_x_y_and_z_at_300_k_w_per_m_k": [1.4, 1.36, 1.15], "by_temperature_w_per_m_k": {"100 K": 0.383, "150 K": 0.652, "200 K": 0.905, "250 K": 1.12, "300 K": 1.31, "400 K": 1.57, "500 K": 1.74, "600 K": 1.86}, "notes_on_the_results": {"cautions": ["In this cell, halving or doubling the Gaussian changes the value at 100 K by 14%."]}}, "run_times": ["r²SCAN+rVV10 relaxation, perturbation theory and Allen–Feldman sums in our DFT code (110 atoms): 411 s on 16 vCPUs (AMD EPYC)."]}